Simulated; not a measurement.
{"series": "A molecule breaks one of a surface atom's bonds (the etchant: H₂O; the proton's relay: a group of the surface; the surface: β-Si₃N₄(0001) with 6.0 OH and 6.0 NH per nm²; the site: 1; the atom's end groups: (OH); the atom's bonds to the solid: 3; the kind of bond: one to the solid)", "what_changes": "the bond", "about": "These values are gathered from the members' own records, and the series may have further members that aren't given here. A pair of members is compared in the methods that have both. The methods disagree on it if two put it in opposite orders, each by more than any stated margin, and it's otherwise too close to tell if one is within that margin. Signs are counted likewise. A percentage is null where the mean size is within the margin. Agreement between methods doesn't show that they're right.", "quantities": [{"quantity": "the barrier from the lowest earlier minimum on the surface to the saddle, in eV", "methods_and_checks": ["Plane-wave PAW DFT on slabs in VASP 6.6.1, with no zero-point terms. A learned potential proposed the structures, r²SCAN+rVV10 converged them, and any other method is a single point on those. Where 17 saddles from the same search were set against experiments, mostly for small molecules on silicon and metals, r²SCAN+rVV10's energy from the gas was off by 0.38 eV on average (70% of their mean size), and too low in 16. Against seven measured activation energies of eliminations from silanes, halodisilanes and germanes in the gas, r²SCAN+rVV10 with zero-point terms was off by 0.18 eV on average (8%), and missed our mark on the changes between like reactions (0.28 eV off, or about 100% of their mean size). On those molecules ωB97M-V (7%) and CCSD(T) (5%) met our marks. The highest step of one atom's removal didn't predict the measured activation energies of eight whole etches of Si and SiO₂, and missed our mark. Three of those, all by halogens or their atoms, had a stage for which no path to a stable product was found, and the other five were off by 0.8 eV on average (about 80%). These checks, and any counts of repeated searches, are from calculations in our DFT code, another code. The quickest 26 of 28 steps that were searched afresh in both codes had the same sort of outcome, though in one a search found only a part of the path. Their r²SCAN+rVV10 barriers and other energies differed by a mean 0.018 eV (under 2%), and by at most 0.05 eV but for two reaction energies (0.13 and 0.28 eV), whose searches probably found different products. The other 2 weren't compared. RPBE has no dispersion term, so can put a state that dispersion binds, as it does a large adsorbed molecule, far too high. The methods' agreement is therefore also counted without it. A value “on a cluster” is a hybrid's on the slab, corrected to the named method on a cluster that is cut from it, and so isn't independent of that hybrid's."], "members": [{"member": "to *N (a back bond)", "note": "Its own record lists a doubt. Its saddle is very loose, or another motion's.", "r²SCAN+rVV10": 1.98, "CCSD(T) on a cluster": 2.1, "HSE06-D3(BJ)": 2.08, "rev-vdW-DF2": 1.9, "RPBE": 2.11, "ωB97M-V on a cluster": 2.02}, {"member": "to *NH (a back bond)", "note": "Its own record lists a doubt. The bond may stay as a dative one, so this is an addition across it.", "r²SCAN+rVV10": 1.81, "CCSD(T) on a cluster": 1.99, "HSE06-D3(BJ)": 1.89, "rev-vdW-DF2": 1.71, "RPBE": 2.17, "ωB97M-V on a cluster": 1.96}], "agreement": {"margin": 0.03, "all methods but CCSD(T) on a cluster and RPBE and ωB97M-V on a cluster": {"on_each_member's_sign": {"agree": 2, "disagree": 0}, "on_each_pair's_order": {"agree": 1, "disagree": 0}}, "all methods": {"on_each_member's_sign": {"agree": 2, "disagree": 0}, "on_each_pair's_order": {"agree": 0, "disagree": 1}}, "HSE06-D3(BJ) against r²SCAN+rVV10": {"on_each_member's_sign": {"agree": 2, "disagree": 0}, "on_each_pair's_order": {"agree": 1, "disagree": 0}, "mean_difference": 0.09, "mean_absolute_difference_as_percent_of_the_mean_size": 4.7, "mean_absolute_difference_in_changes_between_members_as_percent_of_their_mean_size": 11.8}, "rev-vdW-DF2 against r²SCAN+rVV10": {"on_each_member's_sign": {"agree": 2, "disagree": 0}, "on_each_pair's_order": {"agree": 1, "disagree": 0}, "mean_difference": -0.09, "mean_absolute_difference_as_percent_of_the_mean_size": 4.7, "mean_absolute_difference_in_changes_between_members_as_percent_of_their_mean_size": 11.8}, "CCSD(T) on a cluster against r²SCAN+rVV10": {"on_each_member's_sign": {"agree": 2, "disagree": 0}, "on_each_pair's_order": {"agree": 1, "disagree": 0}, "mean_difference": 0.15, "mean_absolute_difference_as_percent_of_the_mean_size": 7.9, "mean_absolute_difference_in_changes_between_members_as_percent_of_their_mean_size": 35.3}, "RPBE against r²SCAN+rVV10": {"on_each_member's_sign": {"agree": 2, "disagree": 0}, "on_each_pair's_order": {"agree": 0, "disagree": 1}, "mean_difference": 0.245, "mean_absolute_difference_as_percent_of_the_mean_size": 12.9, "mean_absolute_difference_in_changes_between_members_as_percent_of_their_mean_size": 135.3}, "ωB97M-V on a cluster against r²SCAN+rVV10": {"on_each_member's_sign": {"agree": 2, "disagree": 0}, "on_each_pair's_order": {"agree": 1, "disagree": 0}, "mean_difference": 0.095, "mean_absolute_difference_as_percent_of_the_mean_size": 5.0, "mean_absolute_difference_in_changes_between_members_as_percent_of_their_mean_size": 64.7}}}, {"quantity": "the largest rise on the whole way from the reactants to the products, any desorption included, in eV", "methods_and_checks": ["Plane-wave PAW DFT on slabs in VASP 6.6.1, with no zero-point terms. A learned potential proposed the structures, r²SCAN+rVV10 converged them, and any other method is a single point on those. Where 17 saddles from the same search were set against experiments, mostly for small molecules on silicon and metals, r²SCAN+rVV10's energy from the gas was off by 0.38 eV on average (70% of their mean size), and too low in 16. Against seven measured activation energies of eliminations from silanes, halodisilanes and germanes in the gas, r²SCAN+rVV10 with zero-point terms was off by 0.18 eV on average (8%), and missed our mark on the changes between like reactions (0.28 eV off, or about 100% of their mean size). On those molecules ωB97M-V (7%) and CCSD(T) (5%) met our marks. The highest step of one atom's removal didn't predict the measured activation energies of eight whole etches of Si and SiO₂, and missed our mark. Three of those, all by halogens or their atoms, had a stage for which no path to a stable product was found, and the other five were off by 0.8 eV on average (about 80%). These checks, and any counts of repeated searches, are from calculations in our DFT code, another code. The quickest 26 of 28 steps that were searched afresh in both codes had the same sort of outcome, though in one a search found only a part of the path. Their r²SCAN+rVV10 barriers and other energies differed by a mean 0.018 eV (under 2%), and by at most 0.05 eV but for two reaction energies (0.13 and 0.28 eV), whose searches probably found different products. The other 2 weren't compared. RPBE has no dispersion term, so can put a state that dispersion binds, as it does a large adsorbed molecule, far too high. The methods' agreement is therefore also counted without it. A value “on a cluster” is a hybrid's on the slab, corrected to the named method on a cluster that is cut from it, and so isn't independent of that hybrid's."], "members": [{"member": "to *N (a back bond)", "note": "Its own record lists a doubt. Its saddle is very loose, or another motion's.", "r²SCAN+rVV10": 1.98, "CCSD(T) on a cluster": 2.1, "HSE06-D3(BJ)": 2.08, "rev-vdW-DF2": 1.9, "RPBE": 2.11, "ωB97M-V on a cluster": 2.02}, {"member": "to *NH (a back bond)", "note": "Its own record lists a doubt. The bond may stay as a dative one, so this is an addition across it.", "r²SCAN+rVV10": 1.81, "CCSD(T) on a cluster": 1.99, "HSE06-D3(BJ)": 1.89, "rev-vdW-DF2": 1.71, "RPBE": 2.17, "ωB97M-V on a cluster": 1.96}], "agreement": {"margin": 0.03, "all methods but CCSD(T) on a cluster and RPBE and ωB97M-V on a cluster": {"on_each_member's_sign": {"agree": 2, "disagree": 0}, "on_each_pair's_order": {"agree": 1, "disagree": 0}}, "all methods": {"on_each_member's_sign": {"agree": 2, "disagree": 0}, "on_each_pair's_order": {"agree": 0, "disagree": 1}}, "HSE06-D3(BJ) against r²SCAN+rVV10": {"on_each_member's_sign": {"agree": 2, "disagree": 0}, "on_each_pair's_order": {"agree": 1, "disagree": 0}, "mean_difference": 0.09, "mean_absolute_difference_as_percent_of_the_mean_size": 4.7, "mean_absolute_difference_in_changes_between_members_as_percent_of_their_mean_size": 11.8}, "rev-vdW-DF2 against r²SCAN+rVV10": {"on_each_member's_sign": {"agree": 2, "disagree": 0}, "on_each_pair's_order": {"agree": 1, "disagree": 0}, "mean_difference": -0.09, "mean_absolute_difference_as_percent_of_the_mean_size": 4.7, "mean_absolute_difference_in_changes_between_members_as_percent_of_their_mean_size": 11.8}, "CCSD(T) on a cluster against r²SCAN+rVV10": {"on_each_member's_sign": {"agree": 2, "disagree": 0}, "on_each_pair's_order": {"agree": 1, "disagree": 0}, "mean_difference": 0.15, "mean_absolute_difference_as_percent_of_the_mean_size": 7.9, "mean_absolute_difference_in_changes_between_members_as_percent_of_their_mean_size": 35.3}, "RPBE against r²SCAN+rVV10": {"on_each_member's_sign": {"agree": 2, "disagree": 0}, "on_each_pair's_order": {"agree": 0, "disagree": 1}, "mean_difference": 0.245, "mean_absolute_difference_as_percent_of_the_mean_size": 12.9, "mean_absolute_difference_in_changes_between_members_as_percent_of_their_mean_size": 135.3}, "ωB97M-V on a cluster against r²SCAN+rVV10": {"on_each_member's_sign": {"agree": 2, "disagree": 0}, "on_each_pair's_order": {"agree": 1, "disagree": 0}, "mean_difference": 0.095, "mean_absolute_difference_as_percent_of_the_mean_size": 5.0, "mean_absolute_difference_in_changes_between_members_as_percent_of_their_mean_size": 64.7}}}, {"quantity": "the saddle's energy from the gas, in eV", "methods_and_checks": ["Plane-wave PAW DFT on slabs in VASP 6.6.1, with no zero-point terms. A learned potential proposed the structures, r²SCAN+rVV10 converged them, and any other method is a single point on those. Where 17 saddles from the same search were set against experiments, mostly for small molecules on silicon and metals, r²SCAN+rVV10's energy from the gas was off by 0.38 eV on average (70% of their mean size), and too low in 16. Against seven measured activation energies of eliminations from silanes, halodisilanes and germanes in the gas, r²SCAN+rVV10 with zero-point terms was off by 0.18 eV on average (8%), and missed our mark on the changes between like reactions (0.28 eV off, or about 100% of their mean size). On those molecules ωB97M-V (7%) and CCSD(T) (5%) met our marks. The highest step of one atom's removal didn't predict the measured activation energies of eight whole etches of Si and SiO₂, and missed our mark. Three of those, all by halogens or their atoms, had a stage for which no path to a stable product was found, and the other five were off by 0.8 eV on average (about 80%). These checks, and any counts of repeated searches, are from calculations in our DFT code, another code. The quickest 26 of 28 steps that were searched afresh in both codes had the same sort of outcome, though in one a search found only a part of the path. Their r²SCAN+rVV10 barriers and other energies differed by a mean 0.018 eV (under 2%), and by at most 0.05 eV but for two reaction energies (0.13 and 0.28 eV), whose searches probably found different products. The other 2 weren't compared. RPBE has no dispersion term, so can put a state that dispersion binds, as it does a large adsorbed molecule, far too high. The methods' agreement is therefore also counted without it. A value “on a cluster” is a hybrid's on the slab, corrected to the named method on a cluster that is cut from it, and so isn't independent of that hybrid's."], "members": [{"member": "to *N (a back bond)", "note": "Its own record lists a doubt. Its saddle is very loose, or another motion's.", "r²SCAN+rVV10": 1.35, "CCSD(T) on a cluster": 1.54, "HSE06-D3(BJ)": 1.5, "rev-vdW-DF2": 1.32, "RPBE": 1.88, "ωB97M-V on a cluster": 1.46}, {"member": "to *NH (a back bond)", "note": "Its own record lists a doubt. The bond may stay as a dative one, so this is an addition across it.", "r²SCAN+rVV10": 1.17, "CCSD(T) on a cluster": 1.44, "HSE06-D3(BJ)": 1.31, "rev-vdW-DF2": 1.13, "RPBE": 1.94, "ωB97M-V on a cluster": 1.38}], "agreement": {"margin": 0.03, "all methods but CCSD(T) on a cluster and RPBE and ωB97M-V on a cluster": {"on_each_member's_sign": {"agree": 2, "disagree": 0}, "on_each_pair's_order": {"agree": 1, "disagree": 0}}, "all methods": {"on_each_member's_sign": {"agree": 2, "disagree": 0}, "on_each_pair's_order": {"agree": 0, "disagree": 1}}, "HSE06-D3(BJ) against r²SCAN+rVV10": {"on_each_member's_sign": {"agree": 2, "disagree": 0}, "on_each_pair's_order": {"agree": 1, "disagree": 0}, "mean_difference": 0.145, "mean_absolute_difference_as_percent_of_the_mean_size": 11.5, "mean_absolute_difference_in_changes_between_members_as_percent_of_their_mean_size": 5.6}, "rev-vdW-DF2 against r²SCAN+rVV10": {"on_each_member's_sign": {"agree": 2, "disagree": 0}, "on_each_pair's_order": {"agree": 1, "disagree": 0}, "mean_difference": -0.035, "mean_absolute_difference_as_percent_of_the_mean_size": 2.8, "mean_absolute_difference_in_changes_between_members_as_percent_of_their_mean_size": 5.6}, "CCSD(T) on a cluster against r²SCAN+rVV10": {"on_each_member's_sign": {"agree": 2, "disagree": 0}, "on_each_pair's_order": {"agree": 1, "disagree": 0}, "mean_difference": 0.23, "mean_absolute_difference_as_percent_of_the_mean_size": 18.3, "mean_absolute_difference_in_changes_between_members_as_percent_of_their_mean_size": 44.4}, "RPBE against r²SCAN+rVV10": {"on_each_member's_sign": {"agree": 2, "disagree": 0}, "on_each_pair's_order": {"agree": 0, "disagree": 1}, "mean_difference": 0.65, "mean_absolute_difference_as_percent_of_the_mean_size": 51.6, "mean_absolute_difference_in_changes_between_members_as_percent_of_their_mean_size": 133.3}, "ωB97M-V on a cluster against r²SCAN+rVV10": {"on_each_member's_sign": {"agree": 2, "disagree": 0}, "on_each_pair's_order": {"agree": 1, "disagree": 0}, "mean_difference": 0.16, "mean_absolute_difference_as_percent_of_the_mean_size": 12.7, "mean_absolute_difference_in_changes_between_members_as_percent_of_their_mean_size": 55.6}}}, {"quantity": "the adsorption energy, in eV", "methods_and_checks": ["Plane-wave PAW DFT on slabs in VASP 6.6.1, with no zero-point terms. A learned potential proposed the structures, r²SCAN+rVV10 converged them, and any other method is a single point on those. Where 17 saddles from the same search were set against experiments, mostly for small molecules on silicon and metals, r²SCAN+rVV10's energy from the gas was off by 0.38 eV on average (70% of their mean size), and too low in 16. Against seven measured activation energies of eliminations from silanes, halodisilanes and germanes in the gas, r²SCAN+rVV10 with zero-point terms was off by 0.18 eV on average (8%), and missed our mark on the changes between like reactions (0.28 eV off, or about 100% of their mean size). On those molecules ωB97M-V (7%) and CCSD(T) (5%) met our marks. The highest step of one atom's removal didn't predict the measured activation energies of eight whole etches of Si and SiO₂, and missed our mark. Three of those, all by halogens or their atoms, had a stage for which no path to a stable product was found, and the other five were off by 0.8 eV on average (about 80%). These checks, and any counts of repeated searches, are from calculations in our DFT code, another code. The quickest 26 of 28 steps that were searched afresh in both codes had the same sort of outcome, though in one a search found only a part of the path. Their r²SCAN+rVV10 barriers and other energies differed by a mean 0.018 eV (under 2%), and by at most 0.05 eV but for two reaction energies (0.13 and 0.28 eV), whose searches probably found different products. The other 2 weren't compared. RPBE has no dispersion term, so can put a state that dispersion binds, as it does a large adsorbed molecule, far too high. The methods' agreement is therefore also counted without it. A value “on a cluster” is a hybrid's on the slab, corrected to the named method on a cluster that is cut from it, and so isn't independent of that hybrid's."], "members": [{"member": "to *N (a back bond)", "note": "Its own record lists a doubt.", "r²SCAN+rVV10": -0.64, "CCSD(T) on a cluster": -0.56, "HSE06-D3(BJ)": -0.58, "rev-vdW-DF2": -0.58, "RPBE": -0.23, "ωB97M-V on a cluster": -0.56}, {"member": "to *NH (a back bond)", "note": "Its own record lists a doubt. The bond may stay as a dative one, so this is an addition across it.", "r²SCAN+rVV10": -0.64, "CCSD(T) on a cluster": -0.55, "HSE06-D3(BJ)": -0.58, "rev-vdW-DF2": -0.58, "RPBE": -0.23, "ωB97M-V on a cluster": -0.58}], "agreement": {"margin": 0.03, "all methods but CCSD(T) on a cluster and RPBE and ωB97M-V on a cluster": {"on_each_member's_sign": {"agree": 2, "disagree": 0}, "on_each_pair's_order": {"agree": 0, "disagree": 0, "too_close_to_tell": 1}}, "all methods": {"on_each_member's_sign": {"agree": 2, "disagree": 0}, "on_each_pair's_order": {"agree": 0, "disagree": 0, "too_close_to_tell": 1}}, "HSE06-D3(BJ) against r²SCAN+rVV10": {"on_each_member's_sign": {"agree": 2, "disagree": 0}, "on_each_pair's_order": {"agree": 0, "disagree": 0, "too_close_to_tell": 1}, "mean_difference": 0.06, "mean_absolute_difference_as_percent_of_the_mean_size": 9.4, "mean_absolute_difference_in_changes_between_members_as_percent_of_their_mean_size": null}, "rev-vdW-DF2 against r²SCAN+rVV10": {"on_each_member's_sign": {"agree": 2, "disagree": 0}, "on_each_pair's_order": {"agree": 0, "disagree": 0, "too_close_to_tell": 1}, "mean_difference": 0.06, "mean_absolute_difference_as_percent_of_the_mean_size": 9.4, "mean_absolute_difference_in_changes_between_members_as_percent_of_their_mean_size": null}, "CCSD(T) on a cluster against r²SCAN+rVV10": {"on_each_member's_sign": {"agree": 2, "disagree": 0}, "on_each_pair's_order": {"agree": 0, "disagree": 0, "too_close_to_tell": 1}, "mean_difference": 0.085, "mean_absolute_difference_as_percent_of_the_mean_size": 13.3, "mean_absolute_difference_in_changes_between_members_as_percent_of_their_mean_size": null}, "RPBE against r²SCAN+rVV10": {"on_each_member's_sign": {"agree": 2, "disagree": 0}, "on_each_pair's_order": {"agree": 0, "disagree": 0, "too_close_to_tell": 1}, "mean_difference": 0.41, "mean_absolute_difference_as_percent_of_the_mean_size": 64.1, "mean_absolute_difference_in_changes_between_members_as_percent_of_their_mean_size": null}, "ωB97M-V on a cluster against r²SCAN+rVV10": {"on_each_member's_sign": {"agree": 2, "disagree": 0}, "on_each_pair's_order": {"agree": 0, "disagree": 0, "too_close_to_tell": 1}, "mean_difference": 0.07, "mean_absolute_difference_as_percent_of_the_mean_size": 10.9, "mean_absolute_difference_in_changes_between_members_as_percent_of_their_mean_size": null}}}, {"quantity": "the reaction energy, in eV", "methods_and_checks": ["Plane-wave PAW DFT on slabs in VASP 6.6.1, with no zero-point terms. A learned potential proposed the structures, r²SCAN+rVV10 converged them, and any other method is a single point on those. Where 17 saddles from the same search were set against experiments, mostly for small molecules on silicon and metals, r²SCAN+rVV10's energy from the gas was off by 0.38 eV on average (70% of their mean size), and too low in 16. Against seven measured activation energies of eliminations from silanes, halodisilanes and germanes in the gas, r²SCAN+rVV10 with zero-point terms was off by 0.18 eV on average (8%), and missed our mark on the changes between like reactions (0.28 eV off, or about 100% of their mean size). On those molecules ωB97M-V (7%) and CCSD(T) (5%) met our marks. The highest step of one atom's removal didn't predict the measured activation energies of eight whole etches of Si and SiO₂, and missed our mark. Three of those, all by halogens or their atoms, had a stage for which no path to a stable product was found, and the other five were off by 0.8 eV on average (about 80%). These checks, and any counts of repeated searches, are from calculations in our DFT code, another code. The quickest 26 of 28 steps that were searched afresh in both codes had the same sort of outcome, though in one a search found only a part of the path. Their r²SCAN+rVV10 barriers and other energies differed by a mean 0.018 eV (under 2%), and by at most 0.05 eV but for two reaction energies (0.13 and 0.28 eV), whose searches probably found different products. The other 2 weren't compared. RPBE has no dispersion term, so can put a state that dispersion binds, as it does a large adsorbed molecule, far too high. The methods' agreement is therefore also counted without it. A value “on a cluster” is a hybrid's on the slab, corrected to the named method on a cluster that is cut from it, and so isn't independent of that hybrid's."], "members": [{"member": "to *N (a back bond)", "note": "Its own record lists a doubt. It's to the lowest product found, which is at another bond or site than the path. The path's own is +0.65 eV in r²SCAN+rVV10.", "r²SCAN+rVV10": -0.04, "HSE06-D3(BJ)": 0.11, "rev-vdW-DF2": 0.07, "RPBE": 0.43}, {"member": "to *NH (a back bond)", "note": "Its own record lists a doubt. The bond may stay as a dative one, so this is an addition across it.", "r²SCAN+rVV10": 0.89, "CCSD(T) on a cluster": 1.03, "HSE06-D3(BJ)": 1.02, "rev-vdW-DF2": 0.91, "RPBE": 1.66, "ωB97M-V on a cluster": 0.99}], "agreement": {"margin": 0.03, "all methods but RPBE and CCSD(T) on a cluster and ωB97M-V on a cluster": {"on_each_member's_sign": {"agree": 1, "disagree": 1}, "on_each_pair's_order": {"agree": 1, "disagree": 0}}, "all methods": {"on_each_member's_sign": {"agree": 1, "disagree": 1}, "on_each_pair's_order": {"agree": 1, "disagree": 0}}, "HSE06-D3(BJ) against r²SCAN+rVV10": {"on_each_member's_sign": {"agree": 1, "disagree": 1}, "on_each_pair's_order": {"agree": 1, "disagree": 0}, "mean_difference": 0.14, "mean_absolute_difference_as_percent_of_the_mean_size": 30.1, "mean_absolute_difference_in_changes_between_members_as_percent_of_their_mean_size": 2.2}, "rev-vdW-DF2 against r²SCAN+rVV10": {"on_each_member's_sign": {"agree": 1, "disagree": 1}, "on_each_pair's_order": {"agree": 1, "disagree": 0}, "mean_difference": 0.065, "mean_absolute_difference_as_percent_of_the_mean_size": 14.0, "mean_absolute_difference_in_changes_between_members_as_percent_of_their_mean_size": 9.7}, "RPBE against r²SCAN+rVV10": {"on_each_member's_sign": {"agree": 1, "disagree": 1}, "on_each_pair's_order": {"agree": 1, "disagree": 0}, "mean_difference": 0.62, "mean_absolute_difference_as_percent_of_the_mean_size": 133.3, "mean_absolute_difference_in_changes_between_members_as_percent_of_their_mean_size": 32.3}}}]}